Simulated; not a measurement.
{"material": "amorphous Si₀.₈Al₀.₂O₁.₉ on monolayer MoTe₂", "family": "amorphous insulators on monolayer channels", "design": {"channel": "MoTe2", "host": "Si", "guest": "Al", "share": 0.2, "nitrogen": 0}, "what": "one periodic stack of amorphous Si₀.₈Al₀.₂O₁.₉ and monolayer MoTe₂, with two interfaces", "formula": "Al12Mo12H8O118Si48Te24", "method": "A stack is periodic, with one perfect trigonal prismatic sheet of 12 formula units between the two faces of a film of the insulator. The film was melted and quenched alone by the learned potential PET-MAD, with every mass set to 25 u, and four hydrogens on each face, which extra anions balance (two H₂O in an oxide). Restraints kept it within 21 Å, the anions apart, and each hydrogen on an anion near its face. That potential, with D3's dispersion, laid the sheet on the film and set the stack's height. Then r²SCAN+rVV10 relaxed its atoms for up to about eight steps at Γ, and r²SCAN at one other k-point lined up the sheet and the film's middle by the potentials at their atoms. The insulator's edges are medians over 6 cells of the glass alone, which PET-MAD quenched and r²SCAN relaxed. They are from PBE0 with 1/ε∞ of exact exchange, in one snapshot of PET-MAD's zero-point and 300 K vibrations. The sheet is cut from the 2H crystal, as r²SCAN+rVV10 relaxes that. Its edges are the free sheet's in HSE06, each moved as spin–orbit coupling moves r²SCAN's. The code is our DFT code, but for the crystal, the spin–orbit shifts and the glass's ε∞, which are VASP's.", "check_against_measurements": {"summary": "This method failed its check, against 20 barriers for holes by photoemission on MoS₂ and WS₂ of one or more layers. A change of insulator was 1.31 eV off (root mean square), where 0.5 was allowed and predicting no change gives 1.28. The values were 1.0 eV off, and the worst, one each of TiO₂ and ZnO, 2.5 eV. Three changes of channel on silica were 0.95 eV off, against 0.57. Six conduction edges by internal photoemission were from 0.4 eV too low to 1.4 eV too high. These figures are from before hydrogen was tethered to the anions in the melt. The channel's gap, which the barrier for electrons subtracts, is unchecked, as are the density, the permittivity and the bonds.", "properties": {}}, "caveats": ["The barriers rest on the dipoles of the film's faces, which the potential and the assumed amount of hydrogen set, and the standard errors leave that out. The potential feels no long-range field, and nothing keeps a film unpolarised. So a stack's barriers are for the film's middle, between faces whose own can differ by 2 eV. An insulator that is grown on a sheet may meet it quite differently, and its screening of the sheet's gap isn't included.", "A stack has a gap if r²SCAN gives it over 0.3 eV at its one k-point. The others are averaged in, and the mean is unsound if they are the majority.", "By our own rule, a cell is partly crystallised if its cations' strongest Bragg peak is over half a perfect crystal's. Glassy ones have 0.15 to 0.4 of it, and some lie between.", "The hybrid's gaps of these glasses can miss those of real films by about 2 eV either way. Silica's is 9.9 eV against a measured 8.9 (Afanas'ev and Stesmans, 2000).", "The quick quench leaves defects in some films, such as molecules of water, or silicon with under four anions."], "against_photoemission": "This very pair wasn't compared. In the check's SiO₂ on multilayer MoTe₂, the insulator's conduction edge over the channel's valence edge is 0.28 eV below one group's measured value. This design may miss by another amount.", "this_stack": {"electron_barrier_ev": 2.876, "hole_barrier_ev": 4.728, "r2scan_gap_at_one_k_point_ev": 1.513}, "mean_of_all_stacks": {"electron_barrier_ev": 2.164, "hole_barrier_ev": 5.44, "percent_with_a_gap": 100.0}, "partly_crystallised": false, "strongest_bragg_peak_of_the_cations": 0.164, "closest_pair_across_without_hydrogen": {"atoms": "Te–O", "angstrom": 3.07}, "hydrogens_on_no_anion": 0, "oxygens_with_two_or_more_hydrogens": 0, "silicons_with_under_four_anions": 1, "quench_ps": 13.8, "structure_from_learned_potential": {"lattice_angstrom": [[12.271, 0.0, 0.0], [-6.135, 10.627, 0.0], [0.0, 0.0, 28.744]], "sites_fractional": [["Mo", 0.157, 0.6533, 0.0648], ["Te", 0.8236, 0.3182, 0.0017], ["Te", 0.8215, 0.3183, 0.1258], ["Mo", 0.324, 0.9855, 0.0655], ["Te", 0.9902, 0.6533, 0.0025], ["Te", 0.9894, 0.6504, 0.1277], ["Mo", 0.1565, 0.152, 0.0655], ["Te", 0.8226, 0.8183, 0.0038], ["Te", 0.8227, 0.8169, 0.1287], ["Mo", 0.3241, 0.4857, 0.0642], ["Te", 0.9895, 0.1503, 0.0031], ["Te", 0.9916, 0.1539, 0.1288], ["Mo", 0.4902, 0.8184, 0.0664], ["Te", 0.1559, 0.4857, 0.0021], ["Te", 0.1578, 0.4857, 0.1259], ["Mo", 0.4908, 0.3195, 0.0639], ["Te", 0.156, 0.9842, 0.0037], ["Te", 0.1565, 0.9842, 0.1275], ["Mo", 0.6561, 0.6518, 0.0655], ["Te", 0.3216, 0.3169, 0.0018], ["Te", 0.3257, 0.3201, 0.1267], ["Mo", 0.8241, 0.9852, 0.0666], ["Te", 0.4907, 0.6535, 0.0027], ["Te", 0.4887, 0.6503, 0.1283], ["Mo", 0.6564, 0.151, 0.064], ["Te", 0.3264, 0.8204, 0.0036], ["Te", 0.3224, 0.8186, 0.1284], ["Mo", 0.8231, 0.4861, 0.0642], ["Te", 0.4884, 0.1507, 0.002], ["Te", 0.493, 0.154, 0.1262], ["Mo", 0.989, 0.8175, 0.0658], ["Te", 0.6569, 0.4869, 0.0015], ["Te", 0.6567, 0.4848, 0.1272], ["Mo", 0.9899, 0.3181, 0.0648], ["Te", 0.6565, 0.9823, 0.0034], ["Te", 0.6565, 0.9863, 0.1285], ["O", 0.5602, 0.0954, 0.8934], ["Si", 0.4429, 0.0443, 0.8574], ["Si", 0.4386, 0.8813, 0.4789], ["O", 0.7969, 0.779, 0.6763], ["O", 0.4662, 0.5289, 0.4968], ["O", 0.2578, 0.2953, 0.4934], ["O", 0.8771, 0.2864, 0.6928], ["O", 0.6686, 0.5859, 0.8523], ["O", 0.8425, 0.3083, 0.8723], ["Al", 0.4902, 0.1046, 0.3351], ["Al", 0.2577, 0.9116, 0.4171], ["Si", 0.5563, 0.2996, 0.4893], ["Si", 0.9776, 0.5409, 0.5412], ["O", 0.5964, 0.1092, 0.3816], ["O", 0.0113, 0.5928, 0.2565], ["O", 0.5768, 0.6961, 0.8011], ["Si", 0.3815, 0.3996, 0.4691], ["Si", 0.0656, 0.4978, 0.2537], ["Si", 0.0721, 0.3145, 0.3205], ["O", 0.8296, 0.7851, 0.8102], ["Si", 0.1784, 0.5953, 0.6116], ["O", 0.54, 0.2307, 0.6653], ["Si", 0.7171, 0.6838, 0.6335], ["O", 0.6246, 0.4082, 0.5297], ["O", 0.5559, 0.7618, 0.5455], ["O", 0.6207, 0.9247, 0.7943], ["O", 0.0766, 0.1923, 0.7654], ["O", 0.2104, 0.5723, 0.2345], ["O", 0.4467, 0.4322, 0.3327], ["Si", 0.4126, 0.0399, 0.5447], ["O", 0.8745, 0.9909, 0.234], ["O", 0.0838, 0.6485, 0.5097], ["Si", 0.6032, 0.1945, 0.6233], ["Al", 0.7132, 0.1488, 0.8757], ["O", 0.1296, 0.9087, 0.6079], ["O", 0.379, 0.9573, 0.4558], ["O", 0.1778, 0.1511, 0.2208], ["O", 0.0691, 0.298, 0.844], ["Si", 0.234, 0.6854, 0.7907], ["O", 0.3002, 0.2299, 0.379], ["O", 0.5266, 0.0562, 0.28], ["O", 0.6864, 0.5392, 0.6165], ["O", 0.4745, 0.0955, 0.5945], ["O", 0.9031, 0.0318, 0.8232], ["Si", 0.5199, 0.3774, 0.3008], ["O", 0.4035, 0.1527, 0.8435], ["Si", 0.9132, 0.2836, 0.4028], ["O", 0.4606, 0.992, 0.8075], ["Si", 0.2716, 0.7714, 0.3387], ["Al", 0.662, 0.9983, 0.4121], ["O", 0.3517, 0.7328, 0.4789], ["Al", 0.028, 0.1131, 0.2389], ["O", 0.271, 0.4119, 0.7928], ["O", 0.8538, 0.5715, 0.5534], ["O", 0.9847, 0.3885, 0.2152], ["O", 0.6537, 0.2909, 0.4516], ["Si", 0.1946, 0.8083, 0.8775], ["O", 0.9992, 0.8203, 0.5317], ["O", 0.1679, 0.5472, 0.8163], ["O", 0.741, 0.6871, 0.5079], ["Si", 0.5296, 0.7832, 0.7737], ["Si", 0.3276, 0.3705, 0.3687], ["O", 0.6479, 0.92, 0.2787], ["O", 0.0102, 0.3637, 0.4415], ["O", 0.1647, 0.4755, 0.5094], ["Si", 0.7072, 0.4551, 0.5772], ["O", 0.7309, 0.7511, 0.2622], ["O", 0.919, 0.9398, 0.7421], ["Si", 0.076, 0.9667, 0.8767], ["O", 0.5575, 0.7842, 0.719], ["O", 0.877, 0.2155, 0.7883], ["Si", 0.8829, 0.9324, 0.6868], ["Si", 0.5997, 0.0447, 0.7815], ["O", 0.1103, 0.0658, 0.5441], ["O", 0.4263, 0.8817, 0.3329], ["O", 0.0494, 0.0804, 0.4495], ["O", 0.7821, 0.1589, 0.4272], ["Si", 0.4914, 0.7083, 0.6708], ["O", 0.7888, 0.0665, 0.8936], ["Si", 0.5124, 0.9169, 0.2834], ["O", 0.0851, 0.8429, 0.8901], ["O", 0.2944, 0.2208, 0.7722], ["O", 0.0517, 0.4294, 0.3032], ["O", 0.0787, 0.8021, 0.69], ["O", 0.4854, 0.1611, 0.5113], ["Si", 0.6924, 0.724, 0.8341], ["O", 0.8976, 0.6918, 0.2988], ["O", 0.4278, 0.5961, 0.266], ["O", 0.3559, 0.4415, 0.4174], ["O", 0.9496, 0.9619, 0.8994], ["O", 0.714, 0.8277, 0.8739], ["Si", 0.0422, 0.9707, 0.4182], ["O", 0.0064, 0.2282, 0.5141], ["O", 0.6367, 0.08, 0.7289], ["Si", 0.7499, 0.659, 0.2998], ["O", 0.5103, 0.3768, 0.8083], ["O", 0.0626, 0.8299, 0.2361], ["O", 0.5762, 0.6578, 0.6438], ["Si", 0.3047, 0.1724, 0.2467], ["O", 0.8495, 0.9345, 0.3213], ["Si", 0.034, 0.7262, 0.2771], ["O", 0.0996, 0.0149, 0.3647], ["O", 0.2621, 0.0389, 0.683], ["O", 0.4726, 0.3381, 0.4591], ["O", 0.7455, 0.4182, 0.8255], ["Si", 0.9641, 0.4201, 0.7164], ["O", 0.3642, 0.5884, 0.6923], ["O", 0.1704, 0.6928, 0.9115], ["Si", 0.8552, 0.7236, 0.543], ["O", 0.346, 0.0816, 0.2195], ["O", 0.2782, 0.651, 0.3184], ["Si", 0.4173, 0.2261, 0.7942], ["O", 0.0428, 0.2209, 0.2783], ["O", 0.2632, 0.9709, 0.5373], ["O", 0.0657, 0.9612, 0.8194], ["O", 0.2012, 0.6967, 0.6518], ["O", 0.1802, 0.6963, 0.7416], ["O", 0.6773, 0.1686, 0.816], ["O", 0.8948, 0.8686, 0.4068], ["Si", 0.8323, 0.9713, 0.8772], ["Si", 0.1249, 0.9473, 0.5541], ["O", 0.1126, 0.4471, 0.719], ["Si", 0.9833, 0.1925, 0.8043], ["O", 0.2826, 0.674, 0.5699], ["O", 0.3833, 0.7312, 0.7867], ["O", 0.258, 0.1121, 0.2976], ["O", 0.3257, 0.9381, 0.887], ["Al", 0.7612, 0.126, 0.6853], ["O", 0.532, 0.2644, 0.3252], ["Si", 0.2452, 0.0981, 0.3528], ["O", 0.1913, 0.4775, 0.6319], ["O", 0.9685, 0.2406, 0.3612], ["O", 0.2005, 0.7706, 0.8246], ["Si", 0.3352, 0.6528, 0.2668], ["O", 0.1906, 0.0999, 0.8936], ["O", 0.5777, 0.9325, 0.4605], ["O", 0.8115, 0.762, 0.5906], ["O", 0.6961, 0.8946, 0.3871], ["Al", 0.4143, 0.1373, 0.6979], ["Al", 0.452, 0.7916, 0.5744], ["O", 0.4687, 0.7929, 0.6343], ["O", 0.6789, 0.1251, 0.6356], ["Si", 0.1951, 0.4377, 0.8332], ["O", 0.1651, 0.7856, 0.3074], ["Si", 0.1064, 0.6862, 0.6935], ["O", 0.2478, 0.3464, 0.703], ["O", 0.2118, 0.3695, 0.3411], ["O", 0.7233, 0.7025, 0.3505], ["Si", 0.6977, 0.2343, 0.4113], ["O", 0.8224, 0.3399, 0.3843], ["Si", 0.1255, 0.9358, 0.6622], ["O", 0.0377, 0.5426, 0.5916], ["Si", 0.227, 0.4644, 0.6856], ["Si", 0.7719, 0.8992, 0.2725], ["Si", 0.9353, 0.9247, 0.7942], ["Si", 0.2238, 0.2956, 0.756], ["O", 0.8191, 0.017, 0.6797], ["Al", 0.5893, 0.6657, 0.5146], ["O", 0.3339, 0.0355, 0.3674], ["Si", 0.7913, 0.8497, 0.3686], ["O", 0.7004, 0.3314, 0.598], ["O", 0.4503, 0.9236, 0.5371], ["O", 0.9822, 0.5478, 0.6894], ["O", 0.4274, 0.3138, 0.2541], ["O", 0.9164, 0.4355, 0.767], ["O", 0.468, 0.1756, 0.7541], ["Al", 0.1067, 0.1669, 0.5015], ["Si", 0.0267, 0.361, 0.4989], ["Al", 0.8228, 0.323, 0.8065], ["O", 0.0228, 0.9826, 0.6655], ["O", 0.2358, 0.7742, 0.391], ["O", 0.9222, 0.401, 0.5194], ["O", 0.6534, 0.5082, 0.2894], ["Si", 0.6475, 0.4599, 0.8282], ["O", 0.1272, 0.9136, 0.437], ["O", 0.2696, 0.4888, 0.8823], ["O", 0.4154, 0.8007, 0.2491], ["Al", 0.2198, 0.6335, 0.5095], ["H", 0.1506, 0.8905, 0.2316], ["H", 0.4245, 0.5395, 0.2903], ["H", 0.9066, 0.3213, 0.227], ["H", 0.4154, 0.0763, 0.2337], ["H", 0.9224, 0.3209, 0.8831], ["H", 0.2727, 0.1261, 0.88], ["H", 0.2737, 0.4287, 0.9027], ["H", 0.2013, 0.6383, 0.9012]]}, "structure_after_r2scan": {"lattice_angstrom": [[12.271, 0.0, 0.0], [-6.135, 10.627, 0.0], [0.0, 0.0, 28.744]], "sites_fractional": [["Mo", 0.171, 0.596, 0.0665], ["Te", 0.8376, 0.2635, 0.004], ["Te", 0.8337, 0.2592, 0.1274], ["Mo", 0.3378, 0.9301, 0.0669], ["Te", 0.0029, 0.5965, 0.0046], ["Te", 0.0049, 0.5982, 0.1289], ["Mo", 0.1735, 0.0979, 0.0675], ["Te", 0.8378, 0.7639, 0.0047], ["Te", 0.8381, 0.7629, 0.1302], ["Mo", 0.3387, 0.4317, 0.0659], ["Te", 0.0058, 0.0976, 0.0057], ["Te", 0.006, 0.1001, 0.1294], ["Mo", 0.507, 0.7631, 0.0671], ["Te", 0.1713, 0.4307, 0.0035], ["Te", 0.1733, 0.4312, 0.1292], ["Mo", 0.5077, 0.2646, 0.0666], ["Te", 0.1719, 0.9312, 0.0046], ["Te", 0.172, 0.93, 0.1295], ["Mo", 0.6715, 0.5958, 0.0671], ["Te", 0.3395, 0.2635, 0.0043], ["Te", 0.3421, 0.2675, 0.1282], ["Mo", 0.8371, 0.9299, 0.0678], ["Te", 0.5066, 0.5974, 0.0039], ["Te", 0.5046, 0.5958, 0.1299], ["Mo", 0.67, 0.0921, 0.0652], ["Te", 0.3408, 0.7639, 0.0051], ["Te", 0.3381, 0.7628, 0.1291], ["Mo", 0.8364, 0.4302, 0.0668], ["Te", 0.5029, 0.0954, 0.0041], ["Te", 0.5077, 0.0959, 0.1284], ["Mo", 0.0048, 0.7649, 0.0668], ["Te", 0.6719, 0.4307, 0.0037], ["Te", 0.6719, 0.43, 0.1303], ["Mo", 0.0062, 0.266, 0.0667], ["Te", 0.672, 0.9265, 0.0036], ["Te", 0.6703, 0.9294, 0.1302], ["O", 0.5592, 0.1121, 0.8908], ["Si", 0.4411, 0.056, 0.8555], ["Si", 0.4363, 0.8935, 0.4797], ["O", 0.7977, 0.7916, 0.6741], ["O", 0.4635, 0.5399, 0.4953], ["O", 0.2565, 0.3066, 0.4967], ["O", 0.8732, 0.2981, 0.6909], ["O", 0.6673, 0.5945, 0.8505], ["O", 0.8399, 0.3194, 0.8708], ["Al", 0.4847, 0.1172, 0.3372], ["Al", 0.2519, 0.9205, 0.4188], ["Si", 0.5531, 0.311, 0.4884], ["Si", 0.9764, 0.5529, 0.5391], ["O", 0.5933, 0.121, 0.3831], ["O", 0.0063, 0.6074, 0.2606], ["O", 0.5743, 0.7028, 0.7993], ["Si", 0.3756, 0.4082, 0.4693], ["Si", 0.0587, 0.5119, 0.2538], ["Si", 0.0658, 0.322, 0.318], ["O", 0.8268, 0.7956, 0.8091], ["Si", 0.175, 0.606, 0.6102], ["O", 0.5405, 0.2447, 0.6642], ["Si", 0.7165, 0.6961, 0.6318], ["O", 0.6208, 0.4195, 0.529], ["O", 0.553, 0.7717, 0.5448], ["O", 0.618, 0.9315, 0.7928], ["O", 0.0746, 0.1982, 0.7645], ["O", 0.2036, 0.5872, 0.2351], ["O", 0.4434, 0.4455, 0.3359], ["Si", 0.4101, 0.0521, 0.5442], ["O", 0.8671, 0.9984, 0.2361], ["O", 0.0837, 0.6603, 0.5079], ["Si", 0.6025, 0.2071, 0.6222], ["Al", 0.7127, 0.1606, 0.8758], ["O", 0.1211, 0.9171, 0.607], ["O", 0.3705, 0.9655, 0.4587], ["O", 0.1775, 0.1555, 0.2257], ["O", 0.0731, 0.3065, 0.8433], ["Si", 0.2313, 0.6925, 0.7895], ["O", 0.2909, 0.2361, 0.3762], ["O", 0.5216, 0.0659, 0.2837], ["O", 0.6875, 0.5514, 0.6154], ["O", 0.4726, 0.1096, 0.5938], ["O", 0.8993, 0.0423, 0.8223], ["Si", 0.5172, 0.3899, 0.3047], ["O", 0.3974, 0.1606, 0.8407], ["Si", 0.9112, 0.2957, 0.401], ["O", 0.4616, 0.0041, 0.8058], ["Si", 0.2659, 0.7803, 0.3413], ["Al", 0.6569, 0.0136, 0.4124], ["O", 0.3544, 0.7443, 0.4791], ["Al", 0.0236, 0.1173, 0.2375], ["O", 0.2687, 0.4207, 0.7891], ["O", 0.8518, 0.5827, 0.5514], ["O", 0.9789, 0.4096, 0.2135], ["O", 0.6534, 0.3066, 0.4512], ["Si", 0.1941, 0.8184, 0.8764], ["O", 0.9966, 0.8296, 0.5303], ["O", 0.1647, 0.5531, 0.8139], ["O", 0.7373, 0.6972, 0.5062], ["Si", 0.527, 0.79, 0.7725], ["Si", 0.3181, 0.3775, 0.3685], ["O", 0.6413, 0.9287, 0.2819], ["O", 0.0099, 0.3764, 0.4394], ["O", 0.1618, 0.4861, 0.5081], ["Si", 0.706, 0.4664, 0.5757], ["O", 0.7247, 0.7601, 0.2661], ["O", 0.9107, 0.9487, 0.7413], ["Si", 0.0712, 0.973, 0.8753], ["O", 0.5543, 0.7909, 0.7177], ["O", 0.8841, 0.2334, 0.786], ["Si", 0.882, 0.945, 0.6857], ["Si", 0.6005, 0.0538, 0.7806], ["O", 0.1016, 0.0738, 0.5429], ["O", 0.421, 0.8884, 0.3362], ["O", 0.0565, 0.0999, 0.447], ["O", 0.781, 0.1737, 0.4271], ["Si", 0.4883, 0.7161, 0.6696], ["O", 0.7854, 0.0751, 0.8929], ["Si", 0.5063, 0.9261, 0.2866], ["O", 0.0815, 0.8493, 0.8867], ["O", 0.2942, 0.2302, 0.7678], ["O", 0.0447, 0.4369, 0.3019], ["O", 0.0776, 0.8131, 0.6891], ["O", 0.4844, 0.1724, 0.5104], ["Si", 0.6895, 0.7323, 0.8332], ["O", 0.8927, 0.7041, 0.3047], ["O", 0.4186, 0.6066, 0.2671], ["O", 0.3403, 0.443, 0.4183], ["O", 0.9429, 0.9646, 0.8972], ["O", 0.708, 0.836, 0.8723], ["Si", 0.0401, 0.9833, 0.4173], ["O", 0.0024, 0.239, 0.5122], ["O", 0.6371, 0.0891, 0.7278], ["Si", 0.7451, 0.6708, 0.304], ["O", 0.5059, 0.3859, 0.807], ["O", 0.0505, 0.8445, 0.2423], ["O", 0.5753, 0.6681, 0.6426], ["Si", 0.3088, 0.1815, 0.2481], ["O", 0.8436, 0.9459, 0.3238], ["Si", 0.028, 0.7396, 0.2816], ["O", 0.0957, 0.019, 0.3631], ["O", 0.2631, 0.0486, 0.6808], ["O", 0.4663, 0.3464, 0.4585], ["O", 0.7377, 0.4214, 0.8229], ["Si", 0.9608, 0.431, 0.715], ["O", 0.361, 0.5945, 0.6901], ["O", 0.1715, 0.7066, 0.9117], ["Si", 0.8524, 0.7342, 0.541], ["O", 0.3606, 0.1061, 0.2168], ["O", 0.2687, 0.6593, 0.32], ["Si", 0.4153, 0.2359, 0.7919], ["O", 0.0383, 0.2289, 0.2759], ["O", 0.2606, 0.9856, 0.538], ["O", 0.0629, 0.9728, 0.8177], ["O", 0.1988, 0.7075, 0.6505], ["O", 0.1779, 0.7056, 0.7404], ["O", 0.6824, 0.1758, 0.8149], ["O", 0.8907, 0.8847, 0.409], ["Si", 0.8273, 0.9789, 0.8766], ["Si", 0.1199, 0.9579, 0.5533], ["O", 0.1091, 0.4573, 0.7171], ["Si", 0.9841, 0.2031, 0.8038], ["O", 0.2798, 0.6838, 0.5688], ["O", 0.3806, 0.7383, 0.7849], ["O", 0.2723, 0.109, 0.2978], ["O", 0.3244, 0.949, 0.8848], ["Al", 0.7596, 0.1371, 0.6837], ["O", 0.532, 0.2789, 0.3298], ["Si", 0.2424, 0.1025, 0.3522], ["O", 0.1859, 0.487, 0.6301], ["O", 0.9627, 0.2488, 0.3595], ["O", 0.2005, 0.7783, 0.8237], ["Si", 0.3268, 0.6643, 0.2682], ["O", 0.1839, 0.1057, 0.8935], ["O", 0.5766, 0.9532, 0.462], ["O", 0.8089, 0.7729, 0.5884], ["O", 0.6893, 0.9065, 0.3895], ["Al", 0.4144, 0.1485, 0.6965], ["Al", 0.4488, 0.8013, 0.5737], ["O", 0.465, 0.8013, 0.6335], ["O", 0.676, 0.1355, 0.6343], ["Si", 0.1962, 0.4465, 0.831], ["O", 0.1605, 0.799, 0.3114], ["Si", 0.1045, 0.6966, 0.6925], ["O", 0.2396, 0.3519, 0.6999], ["O", 0.2055, 0.3788, 0.3396], ["O", 0.7167, 0.7142, 0.3545], ["Si", 0.6967, 0.249, 0.411], ["O", 0.8207, 0.3533, 0.3834], ["Si", 0.1241, 0.9466, 0.6615], ["O", 0.0347, 0.5548, 0.5898], ["Si", 0.2222, 0.4722, 0.6836], ["Si", 0.7659, 0.9088, 0.2749], ["Si", 0.9313, 0.9355, 0.7933], ["Si", 0.2201, 0.3027, 0.7533], ["O", 0.819, 0.0298, 0.6775], ["Al", 0.5858, 0.6764, 0.5132], ["O", 0.3317, 0.0449, 0.3716], ["Si", 0.7852, 0.8624, 0.371], ["O", 0.7005, 0.3435, 0.5965], ["O", 0.4459, 0.9337, 0.5381], ["O", 0.98, 0.5589, 0.6875], ["O", 0.4243, 0.3252, 0.2588], ["O", 0.9132, 0.4475, 0.7653], ["O", 0.4702, 0.1877, 0.7524], ["Al", 0.1039, 0.1786, 0.5005], ["Si", 0.024, 0.3722, 0.4967], ["Al", 0.8229, 0.3343, 0.8055], ["O", 0.0242, 0.9964, 0.6665], ["O", 0.231, 0.7821, 0.3941], ["O", 0.92, 0.4129, 0.5173], ["O", 0.6506, 0.5201, 0.2936], ["Si", 0.6434, 0.4674, 0.8269], ["O", 0.1209, 0.9233, 0.4378], ["O", 0.2777, 0.502, 0.8784], ["O", 0.4082, 0.8129, 0.2519], ["Al", 0.2194, 0.6443, 0.5081], ["H", 0.1358, 0.8958, 0.2314], ["H", 0.4145, 0.5486, 0.2908], ["H", 0.8967, 0.3428, 0.2224], ["H", 0.427, 0.0973, 0.2317], ["H", 0.9159, 0.3526, 0.8887], ["H", 0.2674, 0.1328, 0.8813], ["H", 0.2735, 0.4438, 0.9017], ["H", 0.2146, 0.6605, 0.9059]]}, "definitions": "The barrier for holes is the channel's valence edge less the insulator's, and that for electrons is the insulator's conduction edge less the channel's. By our own rule, the glass's valence edge passes over one filled level for every 20 anions, which in oxides usually puts it 0.2 to 0.7 eV under the highest, and with nitrogen can put it further. Its conduction edge passes over up to as many empty levels that are spread over fewer than ten atoms.", "run_times": ["r²SCAN and HSE06 on the channel in our DFT code, 2 runs (3 to 12 atoms): 17 to 235 s each on 16 vCPUs (AMD EPYC, Intel Xeon).", "melt, quench and vibrations of the glass with PET-MAD, 6 runs (116 atoms): 2,184 to 2,346 s each on 4 vCPUs (AMD EPYC).", "r²SCAN relaxation of the glass in our DFT code, 6 runs (116 atoms): 107 to 225 s each on 16 vCPUs (AMD EPYC, Intel Xeon).", "levels of the glass in our DFT code, once with HSE06 and twice with dielectric-dependent PBE0, 6 runs (116 atoms): 189 to 423 s each on 16 vCPUs (AMD EPYC).", "melt and quench of the film with PET-MAD, 16 runs (186 atoms): 1,170 to 4,324 s each on 4 vCPUs (AMD EPYC, Intel Xeon).", "relaxation of the sheet on the film with PET-MAD and D3, 16 runs (222 atoms): 430 to 1,488 s each on 4 vCPUs (AMD EPYC, Intel Xeon).", "r²SCAN+rVV10 relaxation of the stack in our DFT code, 16 runs (222 atoms): 100 to 202 s each on 16 vCPUs (AMD EPYC, Intel Xeon)."]}